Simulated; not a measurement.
{"formula": "RbKCdPb", "space_group": "Ama2", "property": "effective masses", "method": {"name": "r²SCAN without spin–orbit coupling or phonons, as the bare bands' conductivity masses, averaged over each edge's carriers at 300 K", "program": "The DFT code and BoltzTraP2 26.3.1", "known_error": "In our tests against HSE06 with spin–orbit coupling, r²SCAN's mean masses were 8% off for the electrons of 12 semiconductors and 13% off for the holes of nine, which were mostly too light."}, "notes": ["A carrier's mass is the harmonic mean over directions.", "The distance to the next band is the least at one k-point, among the states within 0.1 eV of the edge.", "Spin–orbit coupling on its heavy atoms can change the masses markedly.", "Coordinates of k are in the reciprocal axes of the conventional cell.", "The remaining notes are on the crystal's structure and ground state.", "Without spin–orbit coupling, the gap in r²SCAN of a compound of Pb, Bi or Po can be far wider than the real one, as it is in PbTe and Bi₂Te₃."], "structure": {"cell": {"a": 6.658, "b": 8.728, "c": 11.29}, "sites": [["Rb", "4b", 0.25, 0.1485, 0], ["K", "4b", 0.25, 0.1447, 0.3443], ["Cd", "4a", 0, 0, 0.6769], ["Pb", "4b", 0.25, 0.2654, 0.6691]], "relaxed_in": "r²SCAN", "starting_structure": "a calculated one, made by putting other elements into a structure from the Materials Project or the Crystallography Open Database and relaxing it with the learned potential PET-OMat"}, "values": {"electron_mass_mₑ": 0.55, "electron_masses_by_direction_mₑ": {"along a": 0.3, "along c": 0.64, "along b": 1.7}, "electron_density_of_states_mass_mₑ": 0.8, "effective_density_of_conduction_states_at_300_K_per_cm3": 1.8e+19, "conduction_bottom_at": "near k = (0, 0.09, 0)", "distance_to_the_next_conduction_band_eV": 0.19, "hole_mass_mₑ": 0.89, "hole_masses_by_direction_mₑ": {"along c": 0.47, "along a": 1.1, "along b": 2.8}, "hole_density_of_states_mass_mₑ": 1.1, "effective_density_of_valence_states_at_300_K_per_cm3": 2.8e+19, "valence_top_at": "zone-boundary point k = (0, 0, 1)", "distance_to_the_next_valence_band_eV": 0.37}, "ground_state": {"method": "r²SCAN", "program": "dft", "energy_above_hull_meV_per_atom": 3, "magnetic_order": "none"}, "run_times": {"this_property": ["r²SCAN single point with band energies, 2 runs (8 atoms, 72 k-points): 17 s (bands at 1 k-point) and 37 s (bands at 36 k-points) on 4 vCPUs (Intel Xeon).", "r²SCAN single point with band energies, 5 runs (8 atoms, 72 k-points): from 11 s (bands at 252 k-points) to 39 s (bands at 216 k-points) on 16 vCPUs, summing to 2.1 min.", "BoltzTraP2, band interpolation and Boltzmann transport (8 atoms, 4 bands, 721 irreducible k-points): 13 s on 4 vCPUs (Intel Xeon).", "Together these used 38 vCPU-minutes."]}}